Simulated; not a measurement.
{"material": "amorphous Si₅₃B₂₆C₁₄N₇ at 2.042 g/cm³", "family": "covalent amorphous films", "design": {"base": "Si", "second": "B", "second_percent": 26, "third": "N", "third_percent": 7, "fourth": "C", "fourth_percent": 14, "packing": 82}, "nominal_atomic_percent": {"B": 26.0, "C": 14.0, "N": 7.0, "Si": 53.0}, "method": "One cell of this glass, which learned potentials quenched from the melt and DFT then relaxed. One cell's values scatter about the glass's. Springs hindered gas molecules from forming while it was hot, and where there is Si they also hinder any O from bonding to C or H. The density is an input. So fast a quench leaves far more dangling bonds than a real film has, and the composition may really crystallise or unmix. VASP then calculated the cells in r²SCAN+rVV10 at one k-point, without spin. A cell counts as relaxed if no force is over 0.15 eV/Å. A learned potential proposes how the ions follow a strain or a field, and directions in which it slides are pinned. That can leave one cell's modulus a fifth too high. The moduli are Voigt's averages, an upper bound. Neighbours are counted within 0.4 Å of the sum of their covalent radii but not across four-membered rings, and their means are over the atoms other than hydrogen. The mean bond length averages each kind of bond's median, and leaves out bonds to hydrogen. The formation energy is from the elements' crystals and molecules, whose runs had their own cutoff and k-meshes, with no correction. The electrons' responses are plain r²SCAN's. The spectrum is of independent electrons on a finer mesh, with the empty bands raised by HSE06's shift. The index is at 633 nm, from ε∞ in a finite field, with that spectrum's dispersion. A defect's absorption can pull a cell's index below √ε∞.", "check_against_measurements": {"summary": "Against measurements on deposited films, at their measured densities, this method's mean error, and its root-mean-square error in a change, were: Young's modulus 15% high and 31% (9 cases, and 4 with no value); index 31% high and 76% (10 cases, and 7 with no value); dielectric constant κ 4% low and 23% (13 cases, and 1 with no value). Over amorphous materials of all sorts, they were 1% high and 2% for 50 bond lengths, and 1% high and 13% for 53 coordination numbers. The index did no better than predicting no change. No formation energy or thermal conductivity was compared.", "properties": {"Young's modulus": {"bar": "missed, with an error in a change of 31%, against a bar of 22% and 143% for predicting no change", "least_change_taken_as_resolved": "37%"}, "dielectric constant κ": {"bar": "missed, with an error in a change of 23%, against a bar of 15% and 40% for predicting no change", "least_change_taken_as_resolved": "27%"}, "mean bond length": {"bar": "missed, with an error in a change of 2.7% among films, against a bar of 2% and 22% for predicting no change", "least_change_taken_as_resolved": "4%"}, "mean coordination number": {"bar": "missed, with an error in a change of 13% (15% among films), against a bar of 10% and 69% for predicting no change", "least_change_taken_as_resolved": "17%"}}, "failed": {"refractive index": "an error in a change of 76%, against a bar of 3.5% and 18% for predicting no change"}}, "atoms_in_the_cell": {"B": 27, "C": 14, "N": 7, "Si": 54}, "density_g_per_cm3": 2.042, "mean_coordination": 3.863, "mean_bond_length_angstrom": 2.028, "formation_energy_ev_per_atom": 0.278, "pressure_gpa": -4.044, "hse06_gap_between_levels_at_gamma_ev": 0.394, "failures": ["It gave no response to a field. Its gap in r²SCAN is under 0.25 eV, which is too narrow for a finite field.", "It gave no elastic constants. The learned potential, which proposes the ions' moves, kept sliding into other minima."], "structure_from_the_learned_potential": {"cubic_cell_side_angstrom": 11.905, "positions_angstrom": {"B": [[2.876, 4.234, 2.569], [9.644, 5.297, 10.843], [2.898, 5.716, 4.74], [1.341, 0.447, 4.552], [2.74, 10.829, 4.184], [5.034, 4.524, 0.475], [3.895, 6.287, 7.01], [6.266, 0.029, 1.257], [2.129, 5.341, 1.328], [2.974, 1.441, 3.52], [5.551, 7.111, 8.664], [11.324, 5.549, 10.857], [3.052, 2.601, 2.157], [2.848, 3.83, 8.184], [4.788, 7.808, 7.215], [10.161, 6.025, 3.45], [4.609, 7.318, 5.662], [0.375, 3.056, 11.049], [3.924, 5.394, 1.624], [4.693, 5.641, 8.426], [0.193, 2.926, 0.892], [4.437, 3.747, 1.944], [8.968, 10.235, 2.107], [5.484, 9.4, 1.612], [1.696, 3.586, 1.324], [3.801, 7.112, 8.527], [8.22, 6.194, 11.018]], "C": [[5.238, 10.891, 1.618], [1.982, 11.187, 5.515], [3.238, 1.089, 11.368], [3.824, 11.369, 1.945], [4.282, 4.229, 8.867], [3.407, 11.89, 3.302], [3.568, 2.003, 10.425], [3.643, 7.076, 4.405], [2.465, 4.217, 6.73], [11.637, 3.264, 5.617], [2.212, 1.755, 4.878], [2.102, 4.68, 3.917], [2.939, 5.411, 6.235], [0.413, 4.449, 10.426]], "N": [[2.441, 9.587, 3.507], [1.66, 1.071, 7.873], [11.131, 5.205, 2.849], [0.878, 1.925, 10.145], [4.33, 8.54, 1.775], [0.792, 7.312, 3.609], [5.722, 1.375, 1.347]], "Si": [[10.667, 3.599, 2.218], [6.73, 7.928, 5.876], [8.026, 9.651, 10.599], [9.571, 11.112, 3.855], [11.01, 7.844, 3.661], [11.192, 3.675, 7.316], [0.502, 10.397, 10.326], [5.24, 1.249, 6.697], [2.628, 0.753, 6.421], [4.114, 3.815, 10.701], [11.556, 0.427, 3.369], [1.417, 0.505, 11.206], [7.262, 7.483, 9.708], [5.488, 2.919, 8.302], [10.591, 2.384, 4.435], [6.124, 2.713, 2.376], [6.827, 7.306, 3.5], [4.543, 7.022, 2.687], [11.703, 0.978, 1.055], [10.679, 9.514, 5.279], [8.761, 3.316, 10.951], [10.468, 8.918, 1.565], [7.755, 0.71, 7.416], [11.901, 1.499, 8.531], [2.053, 8.18, 4.415], [10.082, 8.892, 7.484], [7.455, 8.851, 1.858], [0.531, 9.014, 8.322], [2.346, 2.181, 9.039], [8.859, 10.673, 8.578], [0.95, 4.877, 8.634], [9.659, 1.045, 11.634], [2.074, 4.797, 11.327], [10.545, 11.794, 9.713], [3.983, 1.165, 1.149], [0.931, 5.729, 2.895], [8.441, 7.108, 7.653], [8.887, 4.554, 7.459], [8.221, 5.452, 3.686], [2.917, 9.638, 1.841], [7.798, 2.841, 8.775], [6.517, 2.174, 4.793], [0.779, 9.113, 0.484], [7.06, 4.822, 0.086], [8.618, 1.069, 5.142], [8.188, 3.878, 1.918], [1.814, 7.108, 9.089], [1.065, 9.65, 6.065], [8.805, 7.864, 0.131], [0.875, 6.979, 11.339], [1.528, 3.437, 5.23], [5.921, 5.855, 6.779], [7.435, 4.249, 5.594], [8.103, 11.307, 0.593]]}}, "structure_relaxed_by_dft": {"cubic_cell_side_angstrom": 11.905, "positions_angstrom": {"B": [[2.826, 4.246, 2.617], [9.638, 5.296, 10.91], [2.949, 5.662, 4.746], [1.276, 0.512, 4.575], [2.563, 10.852, 4.057], [5.041, 4.63, 0.557], [4.161, 6.15, 6.958], [6.249, 0.045, 1.15], [2.149, 5.363, 1.384], [2.947, 1.44, 3.485], [5.49, 7.237, 8.807], [11.334, 5.578, 10.834], [3.091, 2.648, 2.235], [2.927, 3.833, 8.219], [4.999, 7.759, 7.044], [10.101, 6.021, 3.416], [4.227, 7.568, 5.673], [0.38, 3.096, 11.012], [3.908, 5.419, 1.702], [4.843, 5.588, 8.424], [0.221, 2.937, 0.833], [4.417, 3.739, 1.975], [8.936, 10.27, 2.062], [5.436, 9.338, 1.524], [1.655, 3.717, 1.334], [3.878, 7.068, 8.42], [8.207, 6.194, 11.059]], "C": [[5.188, 10.85, 1.395], [1.901, 11.211, 5.463], [3.126, 1.09, 11.492], [3.882, 11.24, 1.939], [4.424, 4.18, 8.925], [3.333, 11.89, 3.206], [3.527, 2.025, 10.582], [3.45, 7.146, 4.434], [2.644, 4.124, 6.724], [11.662, 3.219, 5.64], [2.229, 1.756, 4.864], [2.026, 4.711, 3.961], [3.305, 5.198, 6.15], [0.442, 4.48, 10.371]], "N": [[2.257, 9.609, 3.413], [1.708, 1.11, 7.868], [11.09, 5.166, 2.83], [0.853, 1.919, 10.126], [4.3, 8.506, 1.808], [0.664, 7.302, 3.596], [5.692, 1.335, 1.414]], "Si": [[10.649, 3.666, 2.027], [6.93, 8.119, 6.077], [8.014, 9.726, 10.615], [9.548, 11.134, 3.819], [10.897, 7.854, 3.543], [11.252, 3.623, 7.375], [0.497, 10.398, 10.239], [5.28, 1.18, 6.785], [2.65, 0.736, 6.392], [4.16, 3.82, 10.786], [11.524, 0.49, 3.346], [1.358, 0.464, 11.209], [7.29, 7.466, 9.725], [5.623, 2.918, 8.295], [10.556, 2.326, 4.558], [6.102, 2.704, 2.437], [6.76, 7.317, 3.678], [4.504, 7.029, 2.788], [11.678, 0.993, 1.022], [10.598, 9.488, 5.233], [8.72, 3.307, 11.012], [10.455, 8.977, 1.491], [7.751, 0.649, 7.427], [0.025, 1.466, 8.508], [1.887, 8.22, 4.364], [10.078, 8.83, 7.469], [7.412, 8.85, 1.971], [0.538, 9.017, 8.242], [2.37, 2.181, 9.104], [8.835, 10.621, 8.54], [1.045, 4.819, 8.596], [9.652, 1.056, 11.585], [2.109, 4.887, 11.338], [10.508, 11.764, 9.66], [3.951, 1.198, 1.247], [0.884, 5.726, 2.922], [8.527, 6.969, 7.735], [8.98, 4.445, 7.513], [8.19, 5.463, 3.733], [2.878, 9.576, 1.8], [7.887, 2.732, 8.8], [6.536, 2.21, 4.865], [0.768, 9.115, 0.377], [7.045, 4.812, 0.097], [8.612, 1.036, 5.165], [8.152, 3.873, 1.994], [1.846, 7.11, 8.894], [0.96, 9.683, 6.006], [8.729, 7.897, 0.161], [0.887, 7.016, 11.15], [1.573, 3.439, 5.257], [6.268, 5.907, 6.918], [7.514, 4.252, 5.637], [8.114, 11.377, 0.566]]}}, "run_times": ["melt and quenches on learned NEPs in LAMMPS, and an anneal on PET-MAD-S 1.6, 6 runs (98 to 102 atoms): 5,712 to 9,051 s each on 4 vCPUs (AMD EPYC).", "r²SCAN+rVV10 relaxation in VASP, 6 runs (98 to 102 atoms): 928 to 3,614 s each on 16 vCPUs (AMD EPYC).", "r²SCAN response to a field in VASP, with no result, 2 runs: 95 to 6,947 s each on 16 vCPUs (AMD EPYC).", "r²SCAN+rVV10 elastic constants in VASP, 5 runs (98 to 102 atoms): 710 to 2,274 s each on 16 vCPUs (AMD EPYC, Intel Xeon).", "HSE06 levels in VASP, 4 runs (98 to 102 atoms): 91 to 124 s each on 16 vCPUs (AMD EPYC, Intel Xeon).", "r²SCAN optical spectrum in VASP, 4 runs (98 to 102 atoms): 363 to 687 s each on 16 vCPUs (AMD EPYC, Intel Xeon).", "r²SCAN response to a field in VASP, 2 runs (98 to 102 atoms): 2,573 to 2,962 s each on 16 vCPUs (AMD EPYC, Intel Xeon).", "a step, with no result, 2 runs: 12,950 to 13,525 s each on 16 vCPUs (AMD EPYC, Intel Xeon).", "r²SCAN+rVV10 force constants in VASP, 2 runs (98 to 102 atoms): 719 to 914 s each on 16 vCPUs (AMD EPYC).", "r²SCAN+rVV10 elastic constants in VASP, with no result: 510 s on 16 vCPUs (AMD EPYC)."]}